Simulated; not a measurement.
{"formula": "La2CoAlO6", "space_group": "R-3", "property": "spin–orbit splittings at the band edges", "method": {"name": "r²SCAN with spin–orbit coupling", "program": "dft", "known_error": "In our tests on 11 semiconductors with no atom heavier than tellurium, r²SCAN's split-off energies were typically 5% under the measured ones (in Carrier and Wei, arXiv:cond-mat/0403409), while its gaps are usually too narrow, and its spin splittings have had only one test against measurement (Sakano et al., arXiv:1205.3005)."}, "notes": ["The bands, and so the gap, were made self-consistent with spin–orbit coupling, with no atom moved.", "The crystal has an inversion, which with time reversal keeps every level twofold, so no band's spins are split.", "Coordinates of k are in the reciprocal axes of the conventional cell.", "The remaining notes are on the crystal's structure and ground state.", "In a compound of low-spin Fe, Co or Ni without moments, the gap in r²SCAN+U can be too wide as well as too narrow."], "caution": "The crystal's structure or ground state is in some doubt; see the notes after the results.", "structure": {"cell": {"a": 5.379, "c": 13.082}, "sites": [["La", "6c", 0, 0, 0.2498], ["Co", "3a", 0, 0, 0], ["Al", "3b", 0, 0, 0.5], ["O", "18f", 0.002, 0.4641, 0.2495]], "relaxed_in": "r²SCAN+U (U = 2.3 eV on Co)", "starting_structure": "a calculated one from the Alexandria database"}, "values": {"r²SCAN_gap_without_the_coupling_eV": 1.76, "r²SCAN_gap_with_the_coupling_eV": 1.75, "valence_top_at": "zone-boundary point k = (0, 0.5, 1)", "conduction_bottom_at": "zone-boundary point k = (0, 0.5, 1)", "valence_spin_splitting_meV": 0, "valence_spin_splitting_coefficient_α_eV_Å": 0, "conduction_spin_splitting_meV": 0, "conduction_spin_splitting_coefficient_α_eV_Å": 0}, "ground_state": {"method": "r²SCAN+U", "program": "dft", "energy_above_hull_meV_per_atom": 0, "magnetic_order": "none"}, "notes_on_the_results": {"notes": ["Without the coupling, neither edge is a threefold level that lies clear of the other bands, so no split-off energy is given.", "The remaining notes are on the crystal's structure and ground state.", "In its magnetic order, a distortion shifts atoms by up to 0.02 Å, which is averaged out in the structure that is given."]}, "run_times": {"this_property": ["r²SCAN single point, 2 runs (10 atoms): 7 s (98 k-points) and 13 s (7×7×7 k-mesh) on 4 vCPUs (AMD EPYC).", "r²SCAN single point with band energies, 2 runs (10 atoms, 98 k-points): 6 s (bands at 7 k-points) and 10 s (bands at 91 k-points) on 4 vCPUs (AMD EPYC).", "r²SCAN+SOC single point with band energies (10 atoms, 98 k-points, with a search for the band edges over many further k-points): 10 s on 16 vCPUs (AMD EPYC).", "Together these used 5.1 vCPU-minutes."]}}